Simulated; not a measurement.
{"step": "cyclo[C(CHCH3)CHCHCHCH]* → cyclo[C(CHCH2)CHCHCHCH]* + H*", "face": "Ir(211)", "about": "Part of a network of reactions for the thermal atomic layer deposition of Ir on itself. The slab was cut from the crystal at rev-vdW-DF2's lattice (a = 3.859 Å), and is 8.5 Å thick, with its lowest 50% of atoms held. It has (111) terraces three atoms wide, between (100) steps. In rev-vdW-DF2's tests of this slab with Cl, CO and an adatom, a finer k-mesh than the energies' moved an energy of adsorption by up to 0.008 eV (0.4%), a wider cell (where the site was the same) by 0.009 eV (0.5%), and more held layers by 0.02 eV (1.2%), where the percentages are of those energies' mean size.", "method": "Plane-wave PAW DFT in our DFT code. rev-vdW-DF2 made the structures and vibrations, from starts that learned potentials proposed, and r²SCAN+rVV10, optB88-vdW and RPBE are single points on those structures. optB88-vdW is close kin to rev-vdW-DF2, so their agreement shows little, and RPBE has no dispersion, so it binds large fragments too weakly. A star marks what is adsorbed. Each fragment is alone in its cell on a clean face, where a film that grows is crowded and rough. Energies are electronic, with no zero-point energy unless they say so. The slab is Ir72, with its lowest 36 atoms held, in a cell of 1.09 nm² by 25 Å, with a dipole correction. Its k-mesh is 2×2 shifted for structures and 3×3 shifted for energies, which are extrapolated from a Gaussian smearing of 0.2 eV. Each energy had a search for lower electronic states. rev-vdW-DF2's also tested for a magnet, and the other methods have spin only where it found one. Wavenumbers are with the slab held still, so by the reduced mass the stretch of a bond to one of its atoms is too low, by up to about half where that atom is much the lighter. Reactants and products are each at their lowest found, and apart, from runs that aren't among those timed here. Free molecules and solids were relaxed in rev-vdW-DF2 too, in cells and meshes of their own, and each method has one cutoff for them and the slab. Atoms count as bonded within 1.22 times the sum of their covalent radii plus 0.1 Å, and hollows of different stacking aren't told apart.", "search": "The learned potential PET-MAD began 18 scans and 40 guesses with the bonds half made, and refined the lowest, which it also tried at 24 other places. Another learned potential climbed from 32 copies of the lowest tops. DFT tried 4 of the lowest paths, and a lower one may exist. Moves between sites and conformers are taken to be faster than the step. One calculator jumped between all these structures, which is the likely cause of any warning on its trajectory's energy.", "known_errors": ["Against 15 barriers of small molecules on Ru, Rh, Ir and NiAl, derived from measurements (three are those of functionals that match molecular beams, one of them RPBE), the mean absolute error was 0.41 eV (46% of the mean size) in rev-vdW-DF2, 0.50 (55%) in r²SCAN+rVV10, 0.35 (39%) in optB88-vdW and 0.16 (18%) in RPBE. On average rev-vdW-DF2 put the 7 from the gas 0.56 eV (77%) too low, the 5 splittings on the surface 0.29 eV (31%) too low and the 3 recombinations 0.28 eV (22%) too high. In rev-vdW-DF2, 29 differences between them of over 0.2 eV (0.87 on average) were 58% off, and 86% had the right sign. So rev-vdW-DF2 missed our pass mark (0.2 eV and 25%, with differences under 50% off and 85% right in sign). RPBE met it. Trends between faces are barely tested. No measured case had a halogen, a precursor or a large ligand, or was on Mo or a silicide.", "A random 162 steps were searched again on PET-MAD alone, about three times as hard and from another seed. In rev-vdW-DF2 its top was over 0.1 eV lower (about 14% of a typical barrier) in 24, and that much higher in 11. Only 10 of the lower ones were converged saddles that lead to the products, and those were at most 0.5 eV lower.", "As a test of the program alone, VASP made r²SCAN+rVV10 single points on the same structures for 1099 steps of smaller fragments without spin. Its barriers differed from our DFT code's by a mean 0.004 eV (0.6% of their mean size), and by at most 0.03."], "outcome": "The top is a saddle that was converged on DFT's forces, with a negative curvature along its mode. DFT relaxations from its two sides gave the structures before and after it. Those could stop at 0.05 eV/Å, so either may be a shelf and no true minimum.", "top_above_the_reactants_eV": {"rev-vdW-DF2": 0.38, "r²SCAN+rVV10": 0.36, "optB88-vdW": 0.52, "RPBE": 0.51, "range": "0.16 eV, 36% of their mean size (0.16 eV without RPBE)"}, "top_above_the_free_molecule_eV": {"rev-vdW-DF2": -3.59, "r²SCAN+rVV10": -4.17, "optB88-vdW": -3.28, "RPBE": -1.61, "range": "2.56 eV, 81% of their mean size (0.89 eV without RPBE)", "signs": "agree"}, "reaction_energy_eV": {"rev-vdW-DF2": -0.57, "r²SCAN+rVV10": -0.68, "optB88-vdW": -0.46, "RPBE": -0.53, "range": "0.22 eV, 39% of their mean size (0.22 eV without RPBE)", "signs": "agree"}, "rates": {"about": "By transition-state theory, at kT/h over the highest in free energy of the top and the two sides, with no tunnelling, diffusion or count of equivalent paths. Where two fragments meet, a constant is per site, and is to be multiplied by both coverages. The adsorbate's atoms vibrate harmonically on a rigid slab, with imaginary modes and those under 50 cm⁻¹ raised to that, which understates the entropy of what is loosely bound.", "°C": [200, 300, 400], "forward": {"rev-vdW-DF2_zero_point_change_to_the_top_eV": -0.13, "rev-vdW-DF2_prefactor_over_the_top_at_300_°C_per_s": "1.4e+12", "log10_rate_constant_per_s": {"rev-vdW-DF2": [9.4, 9.9, 10.3], "r²SCAN+rVV10": [9.7, 10.2, 10.5], "optB88-vdW": [8.0, 8.7, 9.3], "RPBE": [8.1, 8.8, 9.3], "range": [1.7, 1.5, 1.2], "range_without_RPBE": [1.7, 1.5, 1.2]}}, "backward": {"rev-vdW-DF2_zero_point_change_to_the_top_eV": -0.01, "rev-vdW-DF2_prefactor_over_the_top_at_300_°C_per_s": "4.5e+12", "log10_rate_constant_per_s": {"rev-vdW-DF2": [2.5, 4.3, 5.6], "r²SCAN+rVV10": [1.7, 3.6, 5.0], "optB88-vdW": [2.2, 4.1, 5.4], "RPBE": [1.6, 3.6, 5.0], "range": [0.9, 0.7, 0.6], "range_without_RPBE": [0.8, 0.7, 0.6]}}, "from_the_gas": {"about": "Of an ideal gas that is trapped at every collision, and then either leaves or takes this step, on 15 sites a nm².", "collisions_per_site_and_s_at_10_Pa": [8400.0, 7600.0, 7100.0], "log10_chance_per_collision": {"rev-vdW-DF2": [0.0, 0.0, 0.0], "r²SCAN+rVV10": [0.0, 0.0, 0.0], "optB88-vdW": [0.0, 0.0, 0.0], "RPBE": [0.0, 0.0, 0.0], "range": [0.0, 0.0, 0.0], "range_without_RPBE": [0.0, 0.0, 0.0]}}}, "in_rev-vdW-DF2": {"apart": {"cyclo[C(CHCH3)CHCHCHCH]*": "C to 1 Ir (×5)", "cyclo[C(CHCH2)CHCHCHCH]*": "C to 1 Ir (×7)", "H*": "H to 2 Ir"}, "along_the_path": {"before": {"eV_against_the_top_on_the_structures_mesh": -0.34, "parting_C1–H4_Å": 1.11, "bonded": "C to 1 Ir (×5)"}, "top": {"eV_against_the_top_on_the_structures_mesh": 0.0, "parting_C1–H4_Å": 1.44, "bonded": "C to 1 Ir (×7); H to 1 Ir"}, "after": {"eV_against_the_top_on_the_structures_mesh": -0.83, "parting_C1–H4_Å": 2.59, "bonded": "C to 1 Ir (×7); H to 2 Ir"}}, "at_the_top": {"bonds_to_the_slab_Å": {"C1–Ir(s)": [2.3], "H4–Ir(s)": [1.66], "C5–Ir(s)": [2.18], "C7–Ir(s)": [2.23], "C8–Ir(s)": [2.16], "C10–Ir(s)": [2.29], "C12–Ir(s)": [2.18], "C14–Ir(s)": [2.16]}, "own_bonds_Å": {"C1–C5": 1.51, "C5–C7": 1.48, "C7–C8": 1.45, "C8–C10": 1.47, "C10–C12": 1.44, "C7–C14": 1.5, "C12–C14": 1.5}, "bader_charge_e": -0.21, "bader_charges_e": {"C1": -0.09, "C5": -0.06, "C7": -0.08, "C8": -0.1, "C10": -0.08, "C12": -0.09, "C14": -0.09}, "work_function_eV": {"clean": 5.53, "with_it": 4.39}, "d_band_centre_of_the_bonded_atoms_when_clean_eV": -2.05, "largest_move_of_a_slab_atom_Å": 0.11, "wavenumbers_cm-1": "762i 135 136 183 251 327 364 374 413 445 494 583 584 607 635 746 771 796 807 851 857 885 901 938 957 976 1034 1085 1115 1156 1182 1224 1268 1294 1331 1371 1402 2029 2894 2942 3009 3040 3083 3094 3110", "structure_Å": "C1 0.00 0.00 2.05; H2 0.11 0.51 3.03; H3 0.38 -1.02 2.15; H4 1.09 0.88 1.70; C5 -1.43 0.06 1.56; H6 -2.04 -0.78 1.91; C7 -2.08 1.38 1.71; C8 -1.50 2.65 2.12; H9 -0.56 2.78 2.66; C10 -2.59 3.64 2.19; H11 -2.49 4.57 2.75; C12 -3.83 2.98 1.88; H13 -4.79 3.29 2.28; C14 -3.55 1.56 1.49; H15 -4.23 0.78 1.84; Ir(s) 0.98 0.62 0.07; Ir(s) -1.46 -0.17 -0.61; Ir(s) -1.15 2.45 0.00; Ir(s) -3.33 4.12 0.09; Ir(s) -3.63 1.56 -0.67"}}, "notes": ["No barrier was sought between the gas and its adsorbed state."], "run_times": ["a search for a fragment's poses with the learned potential PET-MAD (87 atoms): 701 s on 16 vCPUs (Intel Xeon).", "a search for a step's saddles with the learned potential PET-MAD (87 atoms): 1,087 s on 16 vCPUs (AMD EPYC).", "rev-vdW-DF2 search for a saddle and its ends in our DFT code, with the learned potential PET-MAD choosing the steps, 2 runs (87 atoms): 749 to 1,112 s each on 16 vCPUs (AMD EPYC).", "rev-vdW-DF2 relaxation of a slab in our DFT code (72 atoms): 37 s on 16 vCPUs (AMD EPYC).", "rev-vdW-DF2 single point on a slab in our DFT code, with a search for lower electronic states, 3 runs (72 to 87 atoms): 23 to 314 s each on 16 vCPUs (AMD EPYC).", "r²SCAN+rVV10 single point on a slab in our DFT code, with a search for lower electronic states, 2 runs (72 to 87 atoms): 120 to 156 s each on 16 vCPUs (AMD EPYC).", "optB88-vdW single point on a slab in our DFT code, with a search for lower electronic states, 2 runs (72 to 87 atoms): 48 to 80 s each on 16 vCPUs (AMD EPYC).", "RPBE single point on a slab in our DFT code, with a search for lower electronic states, 2 runs (72 to 87 atoms): 37 to 71 s each on 16 vCPUs (AMD EPYC, Intel Xeon).", "searches for saddles and their ends with a learned potential, and not DFT (87 atoms): 21 s on one shared H100.", "rev-vdW-DF2 force constants of an adsorbate by finite differences in our DFT code, 3 runs (87 atoms): 772 to 1,277 s each on 16 vCPUs (AMD EPYC, Intel Xeon)."]}